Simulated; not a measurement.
{"series": "Knocking Al, kicked with one shared ligand, off fluorinated α-Al₂O₃(0001), with 15.3 bridging F per nm², along the normal, after a modification (O replaced by 2 F)", "what_changes": "the coverage, and with it the site", "about": "These values are gathered from the members' own records, and the series may have further members that aren't given here. A pair of members is compared in the methods that have both. The methods disagree on it if two put it in opposite orders, each by more than any stated margin, and it's otherwise too close to tell if one is within that margin. Signs are counted likewise. A percentage is null where the mean size is within the margin. Agreement between methods doesn't show that they're right.", "quantities": [{"quantity": "the least kick that takes it off, in eV", "methods_and_checks": ["Molecular dynamics in r²SCAN in VASP, on few k-points, with each threshold found to within 3%. Where surfaces are compared, each has one site, chosen for its few bonds to the host, and beside a foreign atom if any is. It needn't be the easiest site. A group's atoms all get the same velocity, and the threshold for a recoil of just one of them could be quite different. A sample was searched again in other functionals. Three thresholds in r²SCAN were checked against electron-beam damage. A threshold's largest part is the energy to free an atom, which was checked by 24 elements' cohesive energies, without zero-point or spin–orbit terms. In r²SCAN those are a mean of 0.36 eV (6%) off, and the differences between elements 0.51 eV (25%), of which 94% have the right sign. The three thresholds meet the marks that were set beforehand, and those differences miss theirs, of 20%. Neither check has a surface of this sort, so it's unchecked."], "members": [{"member": "none: AlF from atom 98, with 6 bonds to Al, F and O", "note": "AlF₃ leaves. Its own record lists doubts.", "r²SCAN": 7.06}, {"member": "1 in the cell, or 0.7 per nm²: AlF from atom 93, with 6 bonds to Al, F and O", "note": "Al₂F₆ leaves. Its own record lists doubts.", "r²SCAN": 13.6}, {"member": "6 in the cell, or 4.4 per nm²: AlF from atom 88, with 6 bonds to Al and F", "note": "AlF₃ leaves. Its own record lists doubts.", "r²SCAN": 9.73}]}, {"quantity": "the frozen removal energy, in eV", "methods_and_checks": ["In VASP, on few k-points. The energy to take the kicked atoms far away with every atom frozen, theirs and the slab's, as single points on the r²SCAN structure. The slab and the free atoms are each neutral, and each the lowest that a few starting spins led to. The other methods start from r²SCAN's electronic states, and only rVV10 has long-range dispersion. Nothing relaxes, so it's more than a desorption energy. It can't be measured."], "members": [{"member": "none: AlF from atom 98, with 6 bonds to Al, F and O", "note": "Its own record lists doubts.", "r²SCAN": 13.89, "r²SCAN+rVV10": 14.15, "PBEsol": 13.05, "RPBE": 11.33, "HSE06": 13.98}, {"member": "1 in the cell, or 0.7 per nm²: AlF from atom 93, with 6 bonds to Al, F and O", "note": "Its own record lists doubts.", "r²SCAN": 14.65, "r²SCAN+rVV10": 14.93, "PBEsol": 13.69, "RPBE": 11.92, "HSE06": 14.79}, {"member": "6 in the cell, or 4.4 per nm²: AlF from atom 88, with 6 bonds to Al and F", "note": "Its own record lists doubts.", "r²SCAN": 15.3, "r²SCAN+rVV10": 15.49, "PBEsol": 14.3, "RPBE": 12.63, "HSE06": 15.38}], "agreement": {"margin": 0.1, "all methods": {"on_each_member's_sign": {"agree": 3, "disagree": 0}, "on_each_pair's_order": {"agree": 3, "disagree": 0}}, "r²SCAN+rVV10 against r²SCAN": {"on_each_member's_sign": {"agree": 3, "disagree": 0}, "on_each_pair's_order": {"agree": 3, "disagree": 0}, "mean_difference": 0.243, "mean_absolute_difference_as_percent_of_the_mean_size": 1.7, "mean_absolute_difference_in_changes_between_members_as_percent_of_their_mean_size": 6.4}, "PBEsol against r²SCAN": {"on_each_member's_sign": {"agree": 3, "disagree": 0}, "on_each_pair's_order": {"agree": 3, "disagree": 0}, "mean_difference": -0.933, "mean_absolute_difference_as_percent_of_the_mean_size": 6.4, "mean_absolute_difference_in_changes_between_members_as_percent_of_their_mean_size": 11.3}, "RPBE against r²SCAN": {"on_each_member's_sign": {"agree": 3, "disagree": 0}, "on_each_pair's_order": {"agree": 3, "disagree": 0}, "mean_difference": -2.65, "mean_absolute_difference_as_percent_of_the_mean_size": 18.2, "mean_absolute_difference_in_changes_between_members_as_percent_of_their_mean_size": 12.1}, "HSE06 against r²SCAN": {"on_each_member's_sign": {"agree": 3, "disagree": 0}, "on_each_pair's_order": {"agree": 3, "disagree": 0}, "mean_difference": 0.103, "mean_absolute_difference_as_percent_of_the_mean_size": 0.7, "mean_absolute_difference_in_changes_between_members_as_percent_of_their_mean_size": 4.3}}}]}